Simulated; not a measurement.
{"series": "3 H, at the vacancy that Ga3 leaves in a stack of amorphous Al₂O₃ on amorphous InGa₃Zn₂O₈, and in stacks made from the same glass, by the channel's share of In among In and Ga", "what_changes": "the channel's share of In among In and Ga, and with it the glass's own bonds and built-in field, as it rearranged when its cations were replaced. So a change between members is partly an accident of this small cell, and needn't have the sign of the mean over a film", "about": "These values are gathered from the members' own records, and the series may have further members that aren't given here. A pair of members is compared in the methods that have both. The methods disagree on it if two put it in opposite orders, each by more than any stated margin, and it's otherwise too close to tell if one is within that margin. Signs are counted likewise. A percentage is null where the mean size is within the margin. Agreement between methods doesn't show that they're right.", "quantities": [{"quantity": "the binding energy against the free atoms or radicals, in eV, with the Fermi level at mid-gap in the material that each member names", "methods_and_checks": [{"for": ["25%: a vacancy of Ga, with amorphous InGa₃Zn₂O₈"], "about": "Plane-wave PAW DFT, with waves that fade out about a cutoff of 510 eV and end at 561, the one k-point (¼, ¼, ¼) and 0.01 eV of Gaussian smearing. The meta-GGA r²SCAN and the screened hybrid HSE06 each relaxed all the atoms, at a fixed lattice. The learned potential PET-MAD proposed the forms. Each defect is in its lowest held charge, and a group such as OH is whole unless a note says otherwise. A layer's band edges are calculated apart, in the same functional on a k-mesh, and lined up by the potential at its inner atoms. They are the bulk material's, and lack a thin layer's confinement, though a monolayer's are those of the lone sheet. A crystal's have r²SCAN's shift from spin–orbit coupling, which nothing else has, and a glass's lie in the tails of its bands. Against 10 measured activation energies of H₂'s reaction with dangling bonds and of the H's loss, with zero-point terms, HSE06 was 0.35 eV off on average (16% of their size). That missed our marks, but beat predicting no change between like cases. The others' mean misses were: HISS 0.36 eV (17%), r²SCAN 0.39 eV (18%). At the Si and Ge of a channel, its barriers counted from H₂ in the gas were on average 0.33 eV too low (21%), and its energies to free an H atom 0.48 eV too high (18%). Some of the measured barriers count from H₂ dissolved in the oxide, which could move that first error by 0.1 eV (6%) either way. Those are all in Si, SiGe, SiC or SiO₂, and no other material's, passivant's or step's energy was checked. r²SCAN's anharmonic X–H stretches were on average 2.6% from 12 measured ones, some of them on free surfaces. That failed our check, as it did no better between like cases than predicting no change. Against 10 measured levels of dangling bonds at Si and SiC under SiO₂, HSE06 was 0.58 eV off on average (28% of the gap). That failed our check, as it did no better between like cases than predicting no change. On Si its +1/0 levels were on average 0.31 eV too low (28%), and its 0/−1 levels 0.13 eV too high (12%). On SiC those of a C adatom over a second-layer C, which may not be the measured centre, were 2.01 eV too high (62%). Against 46 measured levels of main-group defects in bulk crystals, placed in the middle of such stacks' channels, HSE06 gave a value for 43, and was 0.13 eV off on average (7% of the gap). That missed our marks, but beat predicting no change between like cases. Against 24 measured levels of transition metals placed likewise, HSE06 was 0.18 eV off on average (13% of the gap). That passed our check. Against 9 measured levels in insulators, which are less surely assigned, HSE06 gave a value for 7, and was 0.54 eV off on average (8% of the insulator's calculated gap), mostly too low. That missed our marks, but beat predicting no change between like cases. Against 36 measured valence offsets at insulators, HSE06 was 0.73 eV off on average (36% of their size), mostly too low. That missed our marks, but beat predicting no change between like cases. HSE06's isotropic hyperfine couplings were a median of 22% from 9 measured ones. That missed our marks, but beat predicting no change between like cases."}, {"for": ["50%: a vacancy of Ga, with amorphous InGaZnO₄"], "about": "Plane-wave PAW DFT, with waves that fade out about a cutoff of 510 eV and end at 561, the one k-point (¼, ¼, ¼) and 0.01 eV of Gaussian smearing. The meta-GGA r²SCAN and the screened hybrid HSE06 each relaxed all the atoms, at a fixed lattice. The learned potential PET-MAD proposed the forms. Each defect is in its lowest held charge, and a group such as OH is whole unless a note says otherwise. A layer's band edges are calculated apart, in the same functional on a k-mesh, and lined up by the potential at its inner atoms. They are the bulk material's, and lack a thin layer's confinement, though a monolayer's are those of the lone sheet. A crystal's have r²SCAN's shift from spin–orbit coupling, which nothing else has, and a glass's lie in the tails of its bands. Against 10 measured activation energies of H₂'s reaction with dangling bonds and of the H's loss, with zero-point terms, HSE06 was 0.35 eV off on average (16% of their size). That missed our marks, but beat predicting no change between like cases. The others' mean misses were: HISS 0.36 eV (17%), r²SCAN 0.39 eV (18%). At the Si and Ge of a channel, its barriers counted from H₂ in the gas were on average 0.33 eV too low (21%), and its energies to free an H atom 0.48 eV too high (18%). Some of the measured barriers count from H₂ dissolved in the oxide, which could move that first error by 0.1 eV (6%) either way. Those are all in Si, SiGe, SiC or SiO₂, and no other material's, passivant's or step's energy was checked. r²SCAN's anharmonic X–H stretches were on average 2.6% from 12 measured ones, some of them on free surfaces. That failed our check, as it did no better between like cases than predicting no change. Against 10 measured levels of dangling bonds at Si and SiC under SiO₂, HSE06 was 0.58 eV off on average (28% of the gap). That failed our check, as it did no better between like cases than predicting no change. On Si its +1/0 levels were on average 0.31 eV too low (28%), and its 0/−1 levels 0.13 eV too high (12%). On SiC those of a C adatom over a second-layer C, which may not be the measured centre, were 2.01 eV too high (62%). Against 46 measured levels of main-group defects in bulk crystals, placed in the middle of such stacks' channels, HSE06 gave a value for 43, and was 0.13 eV off on average (7% of the gap). That missed our marks, but beat predicting no change between like cases. Against 24 measured levels of transition metals placed likewise, HSE06 was 0.18 eV off on average (13% of the gap). That passed our check. Against 9 measured levels in insulators, which are less surely assigned, HSE06 gave a value for 7, and was 0.54 eV off on average (8% of the insulator's calculated gap), mostly too low. That missed our marks, but beat predicting no change between like cases. Against 36 measured valence offsets at insulators, HSE06 was 0.73 eV off on average (36% of their size), mostly too low. That missed our marks, but beat predicting no change between like cases. HSE06's isotropic hyperfine couplings were a median of 22% from 9 measured ones. That missed our marks, but beat predicting no change between like cases. For amorphous Al₂O₃ on amorphous InGaZnO₄, the HSE06 barrier for holes from amorphous InGaZnO₄ into amorphous Al₂O₃, as a mean over its interfaces, is 1.21 eV (127%) under one laboratory's measurement, and has the opposite sign, so which side's band edge is the higher is probably wrong here."}], "members": [{"member": "25%: a vacancy of Ga, with amorphous InGa₃Zn₂O₈", "note": "Bare: In HSE06's charge −2 and −3 a neighbouring Zn has moved into the vacant site and left its own, which makes another defect. So a level between such a charge and another joins two different defects. Bare: In HSE06 these atoms have left their sites in the clean stack, by up to 2.0 Å: in charge 0 and −1, Zn47 and O138. The energies and levels of such a charge include that rearrangement. With the passivant: In HSE06 these atoms have left their sites in the clean stack, by up to 1.8 Å: in charge +3, O138 and O266; in charge +2, Ga12, Zn60, O138 and O266; in charge +1, Ga12, O138 and O266. The energies and levels of such a charge include that rearrangement. With the passivant: In charge +2 the atoms ended in different forms in HSE06 and r²SCAN, so part of their difference is one of structure. With the passivant: In HSE06's charge +2 and +1 the stack has rebonded well beyond the defect, and an atom over 5 Å away has moved by over 1 Å. Its energy and levels include that rearrangement. With the passivant: In HSE06 the far atoms' potential fits the model of charge +3 poorly, so its correction is less sure.", "HSE06": 13.24, "HISS": 13.62, "r²SCAN": 13.26}, {"member": "50%: a vacancy of Ga, with amorphous InGaZnO₄", "note": "At mid-gap HSE06 has the charge +1 when bare, and +2 with the passivant. In HSE06's charge 0 the passivant has left the defect's own atoms, and bonds to O215, O224 and O246. Bare: In HSE06 these atoms have left their sites in the clean stack, by up to 2.6 Å: in charge +3 and +1, O268; in charge +2, O138, O266 and O268; in charge 0, O266. The energies and levels of such a charge include that rearrangement. Bare: In charge +2 and −3 the atoms ended in different forms in HSE06 and r²SCAN, so part of their difference is one of structure. Bare: In HSE06's charge +3 the stack has rebonded well beyond the defect, and an atom over 5 Å away has moved by over 1 Å. Its energy and levels include that rearrangement. Bare: In HSE06 the far atoms' potential fits the model of charge −3 poorly, so its correction is less sure. With the passivant: In HSE06's charge 0 a neighbouring Zn has moved into the vacant site and left its own, which makes another defect. So a level between such a charge and another joins two different defects. With the passivant: In HSE06 these atoms have left their sites in the clean stack, by up to 2.4 Å: in charge +4 and +3, Zn41 and O266; in charge +2 and +1, O138 and O266. The energies and levels of such a charge include that rearrangement. With the passivant: In charge +1 the atoms ended in different forms in HSE06 and r²SCAN, so part of their difference is one of structure. With the passivant: In HSE06's charge +3 the stack has rebonded well beyond the defect, and an atom over 5 Å away has moved by over 1 Å. Its energy and levels include that rearrangement. ", "HSE06": 13.04, "HISS": 13.35, "r²SCAN": 13.48}], "agreement": {"margin": 0.05, "all methods": {"on_each_member's_sign": {"agree": 2, "disagree": 0}, "on_each_pair's_order": {"agree": 0, "disagree": 1}}, "HISS against HSE06": {"on_each_member's_sign": {"agree": 2, "disagree": 0}, "on_each_pair's_order": {"agree": 1, "disagree": 0}, "mean_difference": 0.345, "mean_absolute_difference_as_percent_of_the_mean_size": 2.6, "mean_absolute_difference_in_changes_between_members_as_percent_of_their_mean_size": 35.0}, "r²SCAN against HSE06": {"on_each_member's_sign": {"agree": 2, "disagree": 0}, "on_each_pair's_order": {"agree": 0, "disagree": 1}, "mean_difference": 0.23, "mean_absolute_difference_as_percent_of_the_mean_size": 1.8, "mean_absolute_difference_in_changes_between_members_as_percent_of_their_mean_size": 210.0}}}, {"quantity": "the energy that passivation takes up, in eV, with atoms exchanged with their elements and the Fermi level at mid-gap in the material that each member names", "methods_and_checks": [{"for": ["25%: a vacancy of Ga, with amorphous InGa₃Zn₂O₈"], "about": "Plane-wave PAW DFT, with waves that fade out about a cutoff of 510 eV and end at 561, the one k-point (¼, ¼, ¼) and 0.01 eV of Gaussian smearing. The meta-GGA r²SCAN and the screened hybrid HSE06 each relaxed all the atoms, at a fixed lattice. The learned potential PET-MAD proposed the forms. Each defect is in its lowest held charge, and a group such as OH is whole unless a note says otherwise. A layer's band edges are calculated apart, in the same functional on a k-mesh, and lined up by the potential at its inner atoms. They are the bulk material's, and lack a thin layer's confinement, though a monolayer's are those of the lone sheet. A crystal's have r²SCAN's shift from spin–orbit coupling, which nothing else has, and a glass's lie in the tails of its bands. Against 10 measured activation energies of H₂'s reaction with dangling bonds and of the H's loss, with zero-point terms, HSE06 was 0.35 eV off on average (16% of their size). That missed our marks, but beat predicting no change between like cases. The others' mean misses were: HISS 0.36 eV (17%), r²SCAN 0.39 eV (18%). At the Si and Ge of a channel, its barriers counted from H₂ in the gas were on average 0.33 eV too low (21%), and its energies to free an H atom 0.48 eV too high (18%). Some of the measured barriers count from H₂ dissolved in the oxide, which could move that first error by 0.1 eV (6%) either way. Those are all in Si, SiGe, SiC or SiO₂, and no other material's, passivant's or step's energy was checked. r²SCAN's anharmonic X–H stretches were on average 2.6% from 12 measured ones, some of them on free surfaces. That failed our check, as it did no better between like cases than predicting no change. Against 10 measured levels of dangling bonds at Si and SiC under SiO₂, HSE06 was 0.58 eV off on average (28% of the gap). That failed our check, as it did no better between like cases than predicting no change. On Si its +1/0 levels were on average 0.31 eV too low (28%), and its 0/−1 levels 0.13 eV too high (12%). On SiC those of a C adatom over a second-layer C, which may not be the measured centre, were 2.01 eV too high (62%). Against 46 measured levels of main-group defects in bulk crystals, placed in the middle of such stacks' channels, HSE06 gave a value for 43, and was 0.13 eV off on average (7% of the gap). That missed our marks, but beat predicting no change between like cases. Against 24 measured levels of transition metals placed likewise, HSE06 was 0.18 eV off on average (13% of the gap). That passed our check. Against 9 measured levels in insulators, which are less surely assigned, HSE06 gave a value for 7, and was 0.54 eV off on average (8% of the insulator's calculated gap), mostly too low. That missed our marks, but beat predicting no change between like cases. Against 36 measured valence offsets at insulators, HSE06 was 0.73 eV off on average (36% of their size), mostly too low. That missed our marks, but beat predicting no change between like cases. HSE06's isotropic hyperfine couplings were a median of 22% from 9 measured ones. That missed our marks, but beat predicting no change between like cases."}, {"for": ["50%: a vacancy of Ga, with amorphous InGaZnO₄"], "about": "Plane-wave PAW DFT, with waves that fade out about a cutoff of 510 eV and end at 561, the one k-point (¼, ¼, ¼) and 0.01 eV of Gaussian smearing. The meta-GGA r²SCAN and the screened hybrid HSE06 each relaxed all the atoms, at a fixed lattice. The learned potential PET-MAD proposed the forms. Each defect is in its lowest held charge, and a group such as OH is whole unless a note says otherwise. A layer's band edges are calculated apart, in the same functional on a k-mesh, and lined up by the potential at its inner atoms. They are the bulk material's, and lack a thin layer's confinement, though a monolayer's are those of the lone sheet. A crystal's have r²SCAN's shift from spin–orbit coupling, which nothing else has, and a glass's lie in the tails of its bands. Against 10 measured activation energies of H₂'s reaction with dangling bonds and of the H's loss, with zero-point terms, HSE06 was 0.35 eV off on average (16% of their size). That missed our marks, but beat predicting no change between like cases. The others' mean misses were: HISS 0.36 eV (17%), r²SCAN 0.39 eV (18%). At the Si and Ge of a channel, its barriers counted from H₂ in the gas were on average 0.33 eV too low (21%), and its energies to free an H atom 0.48 eV too high (18%). Some of the measured barriers count from H₂ dissolved in the oxide, which could move that first error by 0.1 eV (6%) either way. Those are all in Si, SiGe, SiC or SiO₂, and no other material's, passivant's or step's energy was checked. r²SCAN's anharmonic X–H stretches were on average 2.6% from 12 measured ones, some of them on free surfaces. That failed our check, as it did no better between like cases than predicting no change. Against 10 measured levels of dangling bonds at Si and SiC under SiO₂, HSE06 was 0.58 eV off on average (28% of the gap). That failed our check, as it did no better between like cases than predicting no change. On Si its +1/0 levels were on average 0.31 eV too low (28%), and its 0/−1 levels 0.13 eV too high (12%). On SiC those of a C adatom over a second-layer C, which may not be the measured centre, were 2.01 eV too high (62%). Against 46 measured levels of main-group defects in bulk crystals, placed in the middle of such stacks' channels, HSE06 gave a value for 43, and was 0.13 eV off on average (7% of the gap). That missed our marks, but beat predicting no change between like cases. Against 24 measured levels of transition metals placed likewise, HSE06 was 0.18 eV off on average (13% of the gap). That passed our check. Against 9 measured levels in insulators, which are less surely assigned, HSE06 gave a value for 7, and was 0.54 eV off on average (8% of the insulator's calculated gap), mostly too low. That missed our marks, but beat predicting no change between like cases. Against 36 measured valence offsets at insulators, HSE06 was 0.73 eV off on average (36% of their size), mostly too low. That missed our marks, but beat predicting no change between like cases. HSE06's isotropic hyperfine couplings were a median of 22% from 9 measured ones. That missed our marks, but beat predicting no change between like cases. For amorphous Al₂O₃ on amorphous InGaZnO₄, the HSE06 barrier for holes from amorphous InGaZnO₄ into amorphous Al₂O₃, as a mean over its interfaces, is 1.21 eV (127%) under one laboratory's measurement, and has the opposite sign, so which side's band edge is the higher is probably wrong here."}], "members": [{"member": "25%: a vacancy of Ga, with amorphous InGa₃Zn₂O₈", "note": "Bare: In HSE06's charge −2 and −3 a neighbouring Zn has moved into the vacant site and left its own, which makes another defect. So a level between such a charge and another joins two different defects. Bare: In HSE06 these atoms have left their sites in the clean stack, by up to 2.0 Å: in charge 0 and −1, Zn47 and O138. The energies and levels of such a charge include that rearrangement. With the passivant: In HSE06 these atoms have left their sites in the clean stack, by up to 1.8 Å: in charge +3, O138 and O266; in charge +2, Ga12, Zn60, O138 and O266; in charge +1, Ga12, O138 and O266. The energies and levels of such a charge include that rearrangement. With the passivant: In charge +2 the atoms ended in different forms in HSE06 and r²SCAN, so part of their difference is one of structure. With the passivant: In HSE06's charge +2 and +1 the stack has rebonded well beyond the defect, and an atom over 5 Å away has moved by over 1 Å. Its energy and levels include that rearrangement. With the passivant: In HSE06 the far atoms' potential fits the model of charge +3 poorly, so its correction is less sure.", "HSE06": -6.44, "HISS": -6.83, "r²SCAN": -6.25}, {"member": "50%: a vacancy of Ga, with amorphous InGaZnO₄", "note": "At mid-gap HSE06 has the charge +1 when bare, and +2 with the passivant. In HSE06's charge 0 the passivant has left the defect's own atoms, and bonds to O215, O224 and O246. Bare: In HSE06 these atoms have left their sites in the clean stack, by up to 2.6 Å: in charge +3 and +1, O268; in charge +2, O138, O266 and O268; in charge 0, O266. The energies and levels of such a charge include that rearrangement. Bare: In charge +2 and −3 the atoms ended in different forms in HSE06 and r²SCAN, so part of their difference is one of structure. Bare: In HSE06's charge +3 the stack has rebonded well beyond the defect, and an atom over 5 Å away has moved by over 1 Å. Its energy and levels include that rearrangement. Bare: In HSE06 the far atoms' potential fits the model of charge −3 poorly, so its correction is less sure. With the passivant: In HSE06's charge 0 a neighbouring Zn has moved into the vacant site and left its own, which makes another defect. So a level between such a charge and another joins two different defects. With the passivant: In HSE06 these atoms have left their sites in the clean stack, by up to 2.4 Å: in charge +4 and +3, Zn41 and O266; in charge +2 and +1, O138 and O266. The energies and levels of such a charge include that rearrangement. With the passivant: In charge +1 the atoms ended in different forms in HSE06 and r²SCAN, so part of their difference is one of structure. With the passivant: In HSE06's charge +3 the stack has rebonded well beyond the defect, and an atom over 5 Å away has moved by over 1 Å. Its energy and levels include that rearrangement. ", "HSE06": -6.25, "HISS": -6.57, "r²SCAN": -6.48}], "agreement": {"margin": 0.05, "all methods": {"on_each_member's_sign": {"agree": 2, "disagree": 0}, "on_each_pair's_order": {"agree": 0, "disagree": 1}}, "HISS against HSE06": {"on_each_member's_sign": {"agree": 2, "disagree": 0}, "on_each_pair's_order": {"agree": 1, "disagree": 0}, "mean_difference": -0.355, "mean_absolute_difference_as_percent_of_the_mean_size": 5.6, "mean_absolute_difference_in_changes_between_members_as_percent_of_their_mean_size": 36.8}, "r²SCAN against HSE06": {"on_each_member's_sign": {"agree": 2, "disagree": 0}, "on_each_pair's_order": {"agree": 0, "disagree": 1}, "mean_difference": -0.02, "mean_absolute_difference_as_percent_of_the_mean_size": 3.3, "mean_absolute_difference_in_changes_between_members_as_percent_of_their_mean_size": 221.1}}}, {"quantity": "the level +3/+2 with the passivant, in eV over the valence edge of the material that each member names", "methods_and_checks": [{"for": ["25%: a vacancy of Ga, with amorphous InGa₃Zn₂O₈"], "about": "Plane-wave PAW DFT, with waves that fade out about a cutoff of 510 eV and end at 561, the one k-point (¼, ¼, ¼) and 0.01 eV of Gaussian smearing. The meta-GGA r²SCAN and the screened hybrid HSE06 each relaxed all the atoms, at a fixed lattice. The learned potential PET-MAD proposed the forms. Each defect is in its lowest held charge, and a group such as OH is whole unless a note says otherwise. A layer's band edges are calculated apart, in the same functional on a k-mesh, and lined up by the potential at its inner atoms. They are the bulk material's, and lack a thin layer's confinement, though a monolayer's are those of the lone sheet. A crystal's have r²SCAN's shift from spin–orbit coupling, which nothing else has, and a glass's lie in the tails of its bands. Against 10 measured activation energies of H₂'s reaction with dangling bonds and of the H's loss, with zero-point terms, HSE06 was 0.35 eV off on average (16% of their size). That missed our marks, but beat predicting no change between like cases. The others' mean misses were: HISS 0.36 eV (17%), r²SCAN 0.39 eV (18%). At the Si and Ge of a channel, its barriers counted from H₂ in the gas were on average 0.33 eV too low (21%), and its energies to free an H atom 0.48 eV too high (18%). Some of the measured barriers count from H₂ dissolved in the oxide, which could move that first error by 0.1 eV (6%) either way. Those are all in Si, SiGe, SiC or SiO₂, and no other material's, passivant's or step's energy was checked. r²SCAN's anharmonic X–H stretches were on average 2.6% from 12 measured ones, some of them on free surfaces. That failed our check, as it did no better between like cases than predicting no change. Against 10 measured levels of dangling bonds at Si and SiC under SiO₂, HSE06 was 0.58 eV off on average (28% of the gap). That failed our check, as it did no better between like cases than predicting no change. On Si its +1/0 levels were on average 0.31 eV too low (28%), and its 0/−1 levels 0.13 eV too high (12%). On SiC those of a C adatom over a second-layer C, which may not be the measured centre, were 2.01 eV too high (62%). Against 46 measured levels of main-group defects in bulk crystals, placed in the middle of such stacks' channels, HSE06 gave a value for 43, and was 0.13 eV off on average (7% of the gap). That missed our marks, but beat predicting no change between like cases. Against 24 measured levels of transition metals placed likewise, HSE06 was 0.18 eV off on average (13% of the gap). That passed our check. Against 9 measured levels in insulators, which are less surely assigned, HSE06 gave a value for 7, and was 0.54 eV off on average (8% of the insulator's calculated gap), mostly too low. That missed our marks, but beat predicting no change between like cases. Against 36 measured valence offsets at insulators, HSE06 was 0.73 eV off on average (36% of their size), mostly too low. That missed our marks, but beat predicting no change between like cases. HSE06's isotropic hyperfine couplings were a median of 22% from 9 measured ones. That missed our marks, but beat predicting no change between like cases."}, {"for": ["50%: a vacancy of Ga, with amorphous InGaZnO₄"], "about": "Plane-wave PAW DFT, with waves that fade out about a cutoff of 510 eV and end at 561, the one k-point (¼, ¼, ¼) and 0.01 eV of Gaussian smearing. The meta-GGA r²SCAN and the screened hybrid HSE06 each relaxed all the atoms, at a fixed lattice. The learned potential PET-MAD proposed the forms. Each defect is in its lowest held charge, and a group such as OH is whole unless a note says otherwise. A layer's band edges are calculated apart, in the same functional on a k-mesh, and lined up by the potential at its inner atoms. They are the bulk material's, and lack a thin layer's confinement, though a monolayer's are those of the lone sheet. A crystal's have r²SCAN's shift from spin–orbit coupling, which nothing else has, and a glass's lie in the tails of its bands. Against 10 measured activation energies of H₂'s reaction with dangling bonds and of the H's loss, with zero-point terms, HSE06 was 0.35 eV off on average (16% of their size). That missed our marks, but beat predicting no change between like cases. The others' mean misses were: HISS 0.36 eV (17%), r²SCAN 0.39 eV (18%). At the Si and Ge of a channel, its barriers counted from H₂ in the gas were on average 0.33 eV too low (21%), and its energies to free an H atom 0.48 eV too high (18%). Some of the measured barriers count from H₂ dissolved in the oxide, which could move that first error by 0.1 eV (6%) either way. Those are all in Si, SiGe, SiC or SiO₂, and no other material's, passivant's or step's energy was checked. r²SCAN's anharmonic X–H stretches were on average 2.6% from 12 measured ones, some of them on free surfaces. That failed our check, as it did no better between like cases than predicting no change. Against 10 measured levels of dangling bonds at Si and SiC under SiO₂, HSE06 was 0.58 eV off on average (28% of the gap). That failed our check, as it did no better between like cases than predicting no change. On Si its +1/0 levels were on average 0.31 eV too low (28%), and its 0/−1 levels 0.13 eV too high (12%). On SiC those of a C adatom over a second-layer C, which may not be the measured centre, were 2.01 eV too high (62%). Against 46 measured levels of main-group defects in bulk crystals, placed in the middle of such stacks' channels, HSE06 gave a value for 43, and was 0.13 eV off on average (7% of the gap). That missed our marks, but beat predicting no change between like cases. Against 24 measured levels of transition metals placed likewise, HSE06 was 0.18 eV off on average (13% of the gap). That passed our check. Against 9 measured levels in insulators, which are less surely assigned, HSE06 gave a value for 7, and was 0.54 eV off on average (8% of the insulator's calculated gap), mostly too low. That missed our marks, but beat predicting no change between like cases. Against 36 measured valence offsets at insulators, HSE06 was 0.73 eV off on average (36% of their size), mostly too low. That missed our marks, but beat predicting no change between like cases. HSE06's isotropic hyperfine couplings were a median of 22% from 9 measured ones. That missed our marks, but beat predicting no change between like cases. For amorphous Al₂O₃ on amorphous InGaZnO₄, the HSE06 barrier for holes from amorphous InGaZnO₄ into amorphous Al₂O₃, as a mean over its interfaces, is 1.21 eV (127%) under one laboratory's measurement, and has the opposite sign, so which side's band edge is the higher is probably wrong here."}], "members": [{"member": "25%: a vacancy of Ga, with amorphous InGa₃Zn₂O₈", "note": "Bare: In HSE06's charge −2 and −3 a neighbouring Zn has moved into the vacant site and left its own, which makes another defect. So a level between such a charge and another joins two different defects. Bare: In HSE06 these atoms have left their sites in the clean stack, by up to 2.0 Å: in charge 0 and −1, Zn47 and O138. The energies and levels of such a charge include that rearrangement. With the passivant: In HSE06 these atoms have left their sites in the clean stack, by up to 1.8 Å: in charge +3, O138 and O266; in charge +2, Ga12, Zn60, O138 and O266; in charge +1, Ga12, O138 and O266. The energies and levels of such a charge include that rearrangement. With the passivant: In charge +2 the atoms ended in different forms in HSE06 and r²SCAN, so part of their difference is one of structure. With the passivant: In HSE06's charge +2 and +1 the stack has rebonded well beyond the defect, and an atom over 5 Å away has moved by over 1 Å. Its energy and levels include that rearrangement. With the passivant: In HSE06 the far atoms' potential fits the model of charge +3 poorly, so its correction is less sure.", "HSE06": 1.06, "HISS": 1.41, "TASK": 0.22, "r²SCAN": 0.06}, {"member": "50%: a vacancy of Ga, with amorphous InGaZnO₄", "note": "In HSE06's charge 0 the passivant has left the defect's own atoms, and bonds to O215, O224 and O246. Bare: In HSE06 these atoms have left their sites in the clean stack, by up to 2.6 Å: in charge +3 and +1, O268; in charge +2, O138, O266 and O268; in charge 0, O266. The energies and levels of such a charge include that rearrangement. Bare: In charge +2 and −3 the atoms ended in different forms in HSE06 and r²SCAN, so part of their difference is one of structure. Bare: In HSE06's charge +3 the stack has rebonded well beyond the defect, and an atom over 5 Å away has moved by over 1 Å. Its energy and levels include that rearrangement. Bare: In HSE06 the far atoms' potential fits the model of charge −3 poorly, so its correction is less sure. With the passivant: In HSE06's charge 0 a neighbouring Zn has moved into the vacant site and left its own, which makes another defect. So a level between such a charge and another joins two different defects. With the passivant: In HSE06 these atoms have left their sites in the clean stack, by up to 2.4 Å: in charge +4 and +3, Zn41 and O266; in charge +2 and +1, O138 and O266. The energies and levels of such a charge include that rearrangement. With the passivant: In charge +1 the atoms ended in different forms in HSE06 and r²SCAN, so part of their difference is one of structure. With the passivant: In HSE06's charge +3 the stack has rebonded well beyond the defect, and an atom over 5 Å away has moved by over 1 Å. Its energy and levels include that rearrangement. "}]}, {"quantity": "the level +2/+1 with the passivant, in eV over the valence edge of the material that each member names", "methods_and_checks": [{"for": ["25%: a vacancy of Ga, with amorphous InGa₃Zn₂O₈"], "about": "Plane-wave PAW DFT, with waves that fade out about a cutoff of 510 eV and end at 561, the one k-point (¼, ¼, ¼) and 0.01 eV of Gaussian smearing. The meta-GGA r²SCAN and the screened hybrid HSE06 each relaxed all the atoms, at a fixed lattice. The learned potential PET-MAD proposed the forms. Each defect is in its lowest held charge, and a group such as OH is whole unless a note says otherwise. A layer's band edges are calculated apart, in the same functional on a k-mesh, and lined up by the potential at its inner atoms. They are the bulk material's, and lack a thin layer's confinement, though a monolayer's are those of the lone sheet. A crystal's have r²SCAN's shift from spin–orbit coupling, which nothing else has, and a glass's lie in the tails of its bands. Against 10 measured activation energies of H₂'s reaction with dangling bonds and of the H's loss, with zero-point terms, HSE06 was 0.35 eV off on average (16% of their size). That missed our marks, but beat predicting no change between like cases. The others' mean misses were: HISS 0.36 eV (17%), r²SCAN 0.39 eV (18%). At the Si and Ge of a channel, its barriers counted from H₂ in the gas were on average 0.33 eV too low (21%), and its energies to free an H atom 0.48 eV too high (18%). Some of the measured barriers count from H₂ dissolved in the oxide, which could move that first error by 0.1 eV (6%) either way. Those are all in Si, SiGe, SiC or SiO₂, and no other material's, passivant's or step's energy was checked. r²SCAN's anharmonic X–H stretches were on average 2.6% from 12 measured ones, some of them on free surfaces. That failed our check, as it did no better between like cases than predicting no change. Against 10 measured levels of dangling bonds at Si and SiC under SiO₂, HSE06 was 0.58 eV off on average (28% of the gap). That failed our check, as it did no better between like cases than predicting no change. On Si its +1/0 levels were on average 0.31 eV too low (28%), and its 0/−1 levels 0.13 eV too high (12%). On SiC those of a C adatom over a second-layer C, which may not be the measured centre, were 2.01 eV too high (62%). Against 46 measured levels of main-group defects in bulk crystals, placed in the middle of such stacks' channels, HSE06 gave a value for 43, and was 0.13 eV off on average (7% of the gap). That missed our marks, but beat predicting no change between like cases. Against 24 measured levels of transition metals placed likewise, HSE06 was 0.18 eV off on average (13% of the gap). That passed our check. Against 9 measured levels in insulators, which are less surely assigned, HSE06 gave a value for 7, and was 0.54 eV off on average (8% of the insulator's calculated gap), mostly too low. That missed our marks, but beat predicting no change between like cases. Against 36 measured valence offsets at insulators, HSE06 was 0.73 eV off on average (36% of their size), mostly too low. That missed our marks, but beat predicting no change between like cases. HSE06's isotropic hyperfine couplings were a median of 22% from 9 measured ones. That missed our marks, but beat predicting no change between like cases."}, {"for": ["50%: a vacancy of Ga, with amorphous InGaZnO₄"], "about": "Plane-wave PAW DFT, with waves that fade out about a cutoff of 510 eV and end at 561, the one k-point (¼, ¼, ¼) and 0.01 eV of Gaussian smearing. The meta-GGA r²SCAN and the screened hybrid HSE06 each relaxed all the atoms, at a fixed lattice. The learned potential PET-MAD proposed the forms. Each defect is in its lowest held charge, and a group such as OH is whole unless a note says otherwise. A layer's band edges are calculated apart, in the same functional on a k-mesh, and lined up by the potential at its inner atoms. They are the bulk material's, and lack a thin layer's confinement, though a monolayer's are those of the lone sheet. A crystal's have r²SCAN's shift from spin–orbit coupling, which nothing else has, and a glass's lie in the tails of its bands. Against 10 measured activation energies of H₂'s reaction with dangling bonds and of the H's loss, with zero-point terms, HSE06 was 0.35 eV off on average (16% of their size). That missed our marks, but beat predicting no change between like cases. The others' mean misses were: HISS 0.36 eV (17%), r²SCAN 0.39 eV (18%). At the Si and Ge of a channel, its barriers counted from H₂ in the gas were on average 0.33 eV too low (21%), and its energies to free an H atom 0.48 eV too high (18%). Some of the measured barriers count from H₂ dissolved in the oxide, which could move that first error by 0.1 eV (6%) either way. Those are all in Si, SiGe, SiC or SiO₂, and no other material's, passivant's or step's energy was checked. r²SCAN's anharmonic X–H stretches were on average 2.6% from 12 measured ones, some of them on free surfaces. That failed our check, as it did no better between like cases than predicting no change. Against 10 measured levels of dangling bonds at Si and SiC under SiO₂, HSE06 was 0.58 eV off on average (28% of the gap). That failed our check, as it did no better between like cases than predicting no change. On Si its +1/0 levels were on average 0.31 eV too low (28%), and its 0/−1 levels 0.13 eV too high (12%). On SiC those of a C adatom over a second-layer C, which may not be the measured centre, were 2.01 eV too high (62%). Against 46 measured levels of main-group defects in bulk crystals, placed in the middle of such stacks' channels, HSE06 gave a value for 43, and was 0.13 eV off on average (7% of the gap). That missed our marks, but beat predicting no change between like cases. Against 24 measured levels of transition metals placed likewise, HSE06 was 0.18 eV off on average (13% of the gap). That passed our check. Against 9 measured levels in insulators, which are less surely assigned, HSE06 gave a value for 7, and was 0.54 eV off on average (8% of the insulator's calculated gap), mostly too low. That missed our marks, but beat predicting no change between like cases. Against 36 measured valence offsets at insulators, HSE06 was 0.73 eV off on average (36% of their size), mostly too low. That missed our marks, but beat predicting no change between like cases. HSE06's isotropic hyperfine couplings were a median of 22% from 9 measured ones. That missed our marks, but beat predicting no change between like cases. For amorphous Al₂O₃ on amorphous InGaZnO₄, the HSE06 barrier for holes from amorphous InGaZnO₄ into amorphous Al₂O₃, as a mean over its interfaces, is 1.21 eV (127%) under one laboratory's measurement, and has the opposite sign, so which side's band edge is the higher is probably wrong here."}], "members": [{"member": "25%: a vacancy of Ga, with amorphous InGa₃Zn₂O₈", "note": "In HSE06 these two charges are never the lowest together. Bare: In HSE06's charge −2 and −3 a neighbouring Zn has moved into the vacant site and left its own, which makes another defect. So a level between such a charge and another joins two different defects. Bare: In HSE06 these atoms have left their sites in the clean stack, by up to 2.0 Å: in charge 0 and −1, Zn47 and O138. The energies and levels of such a charge include that rearrangement. With the passivant: In HSE06 these atoms have left their sites in the clean stack, by up to 1.8 Å: in charge +3, O138 and O266; in charge +2, Ga12, Zn60, O138 and O266; in charge +1, Ga12, O138 and O266. The energies and levels of such a charge include that rearrangement. With the passivant: In charge +2 the atoms ended in different forms in HSE06 and r²SCAN, so part of their difference is one of structure. With the passivant: In HSE06's charge +2 and +1 the stack has rebonded well beyond the defect, and an atom over 5 Å away has moved by over 1 Å. Its energy and levels include that rearrangement. With the passivant: In HSE06 the far atoms' potential fits the model of charge +3 poorly, so its correction is less sure.", "r²SCAN": 0.75}, {"member": "50%: a vacancy of Ga, with amorphous InGaZnO₄", "note": "In HSE06 these two charges are never the lowest together. In HSE06's charge 0 the passivant has left the defect's own atoms, and bonds to O215, O224 and O246. Bare: In HSE06 these atoms have left their sites in the clean stack, by up to 2.6 Å: in charge +3 and +1, O268; in charge +2, O138, O266 and O268; in charge 0, O266. The energies and levels of such a charge include that rearrangement. Bare: In charge +2 and −3 the atoms ended in different forms in HSE06 and r²SCAN, so part of their difference is one of structure. Bare: In HSE06's charge +3 the stack has rebonded well beyond the defect, and an atom over 5 Å away has moved by over 1 Å. Its energy and levels include that rearrangement. Bare: In HSE06 the far atoms' potential fits the model of charge −3 poorly, so its correction is less sure. With the passivant: In HSE06's charge 0 a neighbouring Zn has moved into the vacant site and left its own, which makes another defect. So a level between such a charge and another joins two different defects. With the passivant: In HSE06 these atoms have left their sites in the clean stack, by up to 2.4 Å: in charge +4 and +3, Zn41 and O266; in charge +2 and +1, O138 and O266. The energies and levels of such a charge include that rearrangement. With the passivant: In charge +1 the atoms ended in different forms in HSE06 and r²SCAN, so part of their difference is one of structure. With the passivant: In HSE06's charge +3 the stack has rebonded well beyond the defect, and an atom over 5 Å away has moved by over 1 Å. Its energy and levels include that rearrangement. ", "HSE06": 2.12, "HISS": 2.75, "r²SCAN": 0.82}]}, {"quantity": "the level +2/0 with the passivant, in eV over the valence edge of the material that each member names", "methods_and_checks": [{"for": ["25%: a vacancy of Ga, with amorphous InGa₃Zn₂O₈"], "about": "Plane-wave PAW DFT, with waves that fade out about a cutoff of 510 eV and end at 561, the one k-point (¼, ¼, ¼) and 0.01 eV of Gaussian smearing. The meta-GGA r²SCAN and the screened hybrid HSE06 each relaxed all the atoms, at a fixed lattice. The learned potential PET-MAD proposed the forms. Each defect is in its lowest held charge, and a group such as OH is whole unless a note says otherwise. A layer's band edges are calculated apart, in the same functional on a k-mesh, and lined up by the potential at its inner atoms. They are the bulk material's, and lack a thin layer's confinement, though a monolayer's are those of the lone sheet. A crystal's have r²SCAN's shift from spin–orbit coupling, which nothing else has, and a glass's lie in the tails of its bands. Against 10 measured activation energies of H₂'s reaction with dangling bonds and of the H's loss, with zero-point terms, HSE06 was 0.35 eV off on average (16% of their size). That missed our marks, but beat predicting no change between like cases. The others' mean misses were: HISS 0.36 eV (17%), r²SCAN 0.39 eV (18%). At the Si and Ge of a channel, its barriers counted from H₂ in the gas were on average 0.33 eV too low (21%), and its energies to free an H atom 0.48 eV too high (18%). Some of the measured barriers count from H₂ dissolved in the oxide, which could move that first error by 0.1 eV (6%) either way. Those are all in Si, SiGe, SiC or SiO₂, and no other material's, passivant's or step's energy was checked. r²SCAN's anharmonic X–H stretches were on average 2.6% from 12 measured ones, some of them on free surfaces. That failed our check, as it did no better between like cases than predicting no change. Against 10 measured levels of dangling bonds at Si and SiC under SiO₂, HSE06 was 0.58 eV off on average (28% of the gap). That failed our check, as it did no better between like cases than predicting no change. On Si its +1/0 levels were on average 0.31 eV too low (28%), and its 0/−1 levels 0.13 eV too high (12%). On SiC those of a C adatom over a second-layer C, which may not be the measured centre, were 2.01 eV too high (62%). Against 46 measured levels of main-group defects in bulk crystals, placed in the middle of such stacks' channels, HSE06 gave a value for 43, and was 0.13 eV off on average (7% of the gap). That missed our marks, but beat predicting no change between like cases. Against 24 measured levels of transition metals placed likewise, HSE06 was 0.18 eV off on average (13% of the gap). That passed our check. Against 9 measured levels in insulators, which are less surely assigned, HSE06 gave a value for 7, and was 0.54 eV off on average (8% of the insulator's calculated gap), mostly too low. That missed our marks, but beat predicting no change between like cases. Against 36 measured valence offsets at insulators, HSE06 was 0.73 eV off on average (36% of their size), mostly too low. That missed our marks, but beat predicting no change between like cases. HSE06's isotropic hyperfine couplings were a median of 22% from 9 measured ones. That missed our marks, but beat predicting no change between like cases."}, {"for": ["50%: a vacancy of Ga, with amorphous InGaZnO₄"], "about": "Plane-wave PAW DFT, with waves that fade out about a cutoff of 510 eV and end at 561, the one k-point (¼, ¼, ¼) and 0.01 eV of Gaussian smearing. The meta-GGA r²SCAN and the screened hybrid HSE06 each relaxed all the atoms, at a fixed lattice. The learned potential PET-MAD proposed the forms. Each defect is in its lowest held charge, and a group such as OH is whole unless a note says otherwise. A layer's band edges are calculated apart, in the same functional on a k-mesh, and lined up by the potential at its inner atoms. They are the bulk material's, and lack a thin layer's confinement, though a monolayer's are those of the lone sheet. A crystal's have r²SCAN's shift from spin–orbit coupling, which nothing else has, and a glass's lie in the tails of its bands. Against 10 measured activation energies of H₂'s reaction with dangling bonds and of the H's loss, with zero-point terms, HSE06 was 0.35 eV off on average (16% of their size). That missed our marks, but beat predicting no change between like cases. The others' mean misses were: HISS 0.36 eV (17%), r²SCAN 0.39 eV (18%). At the Si and Ge of a channel, its barriers counted from H₂ in the gas were on average 0.33 eV too low (21%), and its energies to free an H atom 0.48 eV too high (18%). Some of the measured barriers count from H₂ dissolved in the oxide, which could move that first error by 0.1 eV (6%) either way. Those are all in Si, SiGe, SiC or SiO₂, and no other material's, passivant's or step's energy was checked. r²SCAN's anharmonic X–H stretches were on average 2.6% from 12 measured ones, some of them on free surfaces. That failed our check, as it did no better between like cases than predicting no change. Against 10 measured levels of dangling bonds at Si and SiC under SiO₂, HSE06 was 0.58 eV off on average (28% of the gap). That failed our check, as it did no better between like cases than predicting no change. On Si its +1/0 levels were on average 0.31 eV too low (28%), and its 0/−1 levels 0.13 eV too high (12%). On SiC those of a C adatom over a second-layer C, which may not be the measured centre, were 2.01 eV too high (62%). Against 46 measured levels of main-group defects in bulk crystals, placed in the middle of such stacks' channels, HSE06 gave a value for 43, and was 0.13 eV off on average (7% of the gap). That missed our marks, but beat predicting no change between like cases. Against 24 measured levels of transition metals placed likewise, HSE06 was 0.18 eV off on average (13% of the gap). That passed our check. Against 9 measured levels in insulators, which are less surely assigned, HSE06 gave a value for 7, and was 0.54 eV off on average (8% of the insulator's calculated gap), mostly too low. That missed our marks, but beat predicting no change between like cases. Against 36 measured valence offsets at insulators, HSE06 was 0.73 eV off on average (36% of their size), mostly too low. That missed our marks, but beat predicting no change between like cases. HSE06's isotropic hyperfine couplings were a median of 22% from 9 measured ones. That missed our marks, but beat predicting no change between like cases. For amorphous Al₂O₃ on amorphous InGaZnO₄, the HSE06 barrier for holes from amorphous InGaZnO₄ into amorphous Al₂O₃, as a mean over its interfaces, is 1.21 eV (127%) under one laboratory's measurement, and has the opposite sign, so which side's band edge is the higher is probably wrong here."}], "members": [{"member": "25%: a vacancy of Ga, with amorphous InGa₃Zn₂O₈", "note": "Bare: In HSE06's charge −2 and −3 a neighbouring Zn has moved into the vacant site and left its own, which makes another defect. So a level between such a charge and another joins two different defects. Bare: In HSE06 these atoms have left their sites in the clean stack, by up to 2.0 Å: in charge 0 and −1, Zn47 and O138. The energies and levels of such a charge include that rearrangement. With the passivant: In HSE06 these atoms have left their sites in the clean stack, by up to 1.8 Å: in charge +3, O138 and O266; in charge +2, Ga12, Zn60, O138 and O266; in charge +1, Ga12, O138 and O266. The energies and levels of such a charge include that rearrangement. With the passivant: In charge +2 the atoms ended in different forms in HSE06 and r²SCAN, so part of their difference is one of structure. With the passivant: In HSE06's charge +2 and +1 the stack has rebonded well beyond the defect, and an atom over 5 Å away has moved by over 1 Å. Its energy and levels include that rearrangement. With the passivant: In HSE06 the far atoms' potential fits the model of charge +3 poorly, so its correction is less sure.", "HSE06": 1.19, "HISS": 1.8, "TASK": -0.41, "r²SCAN": 0.13}, {"member": "50%: a vacancy of Ga, with amorphous InGaZnO₄", "note": "In HSE06's charge 0 the passivant has left the defect's own atoms, and bonds to O215, O224 and O246. Bare: In HSE06 these atoms have left their sites in the clean stack, by up to 2.6 Å: in charge +3 and +1, O268; in charge +2, O138, O266 and O268; in charge 0, O266. The energies and levels of such a charge include that rearrangement. Bare: In charge +2 and −3 the atoms ended in different forms in HSE06 and r²SCAN, so part of their difference is one of structure. Bare: In HSE06's charge +3 the stack has rebonded well beyond the defect, and an atom over 5 Å away has moved by over 1 Å. Its energy and levels include that rearrangement. Bare: In HSE06 the far atoms' potential fits the model of charge −3 poorly, so its correction is less sure. With the passivant: In HSE06's charge 0 a neighbouring Zn has moved into the vacant site and left its own, which makes another defect. So a level between such a charge and another joins two different defects. With the passivant: In HSE06 these atoms have left their sites in the clean stack, by up to 2.4 Å: in charge +4 and +3, Zn41 and O266; in charge +2 and +1, O138 and O266. The energies and levels of such a charge include that rearrangement. With the passivant: In charge +1 the atoms ended in different forms in HSE06 and r²SCAN, so part of their difference is one of structure. With the passivant: In HSE06's charge +3 the stack has rebonded well beyond the defect, and an atom over 5 Å away has moved by over 1 Å. Its energy and levels include that rearrangement. ", "HSE06": 1.44, "HISS": 1.96, "TASK": 0.05, "r²SCAN": 0.38}], "agreement": {"margin": 0.05, "HISS against HSE06": {"on_each_member's_sign": {"agree": 2, "disagree": 0}, "on_each_pair's_order": {"agree": 1, "disagree": 0}, "mean_difference": 0.565, "mean_absolute_difference_as_percent_of_the_mean_size": 43.0, "mean_absolute_difference_in_changes_between_members_as_percent_of_their_mean_size": 36.0}, "TASK against HSE06": {"on_each_member's_sign": {"agree": 0, "disagree": 1, "too_close_to_tell": 1}, "on_each_pair's_order": {"agree": 1, "disagree": 0}, "mean_difference": -1.49, "mean_absolute_difference_as_percent_of_the_mean_size": 113.7, "mean_absolute_difference_in_changes_between_members_as_percent_of_their_mean_size": 84.0}, "r²SCAN against HSE06": {"on_each_member's_sign": {"agree": 2, "disagree": 0}, "on_each_pair's_order": {"agree": 1, "disagree": 0}, "mean_difference": -1.06, "mean_absolute_difference_as_percent_of_the_mean_size": 80.6, "mean_absolute_difference_in_changes_between_members_as_percent_of_their_mean_size": 0.0}}}, {"quantity": "the level +1/0 with the passivant, in eV over the valence edge of the material that each member names", "methods_and_checks": [{"for": ["25%: a vacancy of Ga, with amorphous InGa₃Zn₂O₈"], "about": "Plane-wave PAW DFT, with waves that fade out about a cutoff of 510 eV and end at 561, the one k-point (¼, ¼, ¼) and 0.01 eV of Gaussian smearing. The meta-GGA r²SCAN and the screened hybrid HSE06 each relaxed all the atoms, at a fixed lattice. The learned potential PET-MAD proposed the forms. Each defect is in its lowest held charge, and a group such as OH is whole unless a note says otherwise. A layer's band edges are calculated apart, in the same functional on a k-mesh, and lined up by the potential at its inner atoms. They are the bulk material's, and lack a thin layer's confinement, though a monolayer's are those of the lone sheet. A crystal's have r²SCAN's shift from spin–orbit coupling, which nothing else has, and a glass's lie in the tails of its bands. Against 10 measured activation energies of H₂'s reaction with dangling bonds and of the H's loss, with zero-point terms, HSE06 was 0.35 eV off on average (16% of their size). That missed our marks, but beat predicting no change between like cases. The others' mean misses were: HISS 0.36 eV (17%), r²SCAN 0.39 eV (18%). At the Si and Ge of a channel, its barriers counted from H₂ in the gas were on average 0.33 eV too low (21%), and its energies to free an H atom 0.48 eV too high (18%). Some of the measured barriers count from H₂ dissolved in the oxide, which could move that first error by 0.1 eV (6%) either way. Those are all in Si, SiGe, SiC or SiO₂, and no other material's, passivant's or step's energy was checked. r²SCAN's anharmonic X–H stretches were on average 2.6% from 12 measured ones, some of them on free surfaces. That failed our check, as it did no better between like cases than predicting no change. Against 10 measured levels of dangling bonds at Si and SiC under SiO₂, HSE06 was 0.58 eV off on average (28% of the gap). That failed our check, as it did no better between like cases than predicting no change. On Si its +1/0 levels were on average 0.31 eV too low (28%), and its 0/−1 levels 0.13 eV too high (12%). On SiC those of a C adatom over a second-layer C, which may not be the measured centre, were 2.01 eV too high (62%). Against 46 measured levels of main-group defects in bulk crystals, placed in the middle of such stacks' channels, HSE06 gave a value for 43, and was 0.13 eV off on average (7% of the gap). That missed our marks, but beat predicting no change between like cases. Against 24 measured levels of transition metals placed likewise, HSE06 was 0.18 eV off on average (13% of the gap). That passed our check. Against 9 measured levels in insulators, which are less surely assigned, HSE06 gave a value for 7, and was 0.54 eV off on average (8% of the insulator's calculated gap), mostly too low. That missed our marks, but beat predicting no change between like cases. Against 36 measured valence offsets at insulators, HSE06 was 0.73 eV off on average (36% of their size), mostly too low. That missed our marks, but beat predicting no change between like cases. HSE06's isotropic hyperfine couplings were a median of 22% from 9 measured ones. That missed our marks, but beat predicting no change between like cases."}, {"for": ["50%: a vacancy of Ga, with amorphous InGaZnO₄"], "about": "Plane-wave PAW DFT, with waves that fade out about a cutoff of 510 eV and end at 561, the one k-point (¼, ¼, ¼) and 0.01 eV of Gaussian smearing. The meta-GGA r²SCAN and the screened hybrid HSE06 each relaxed all the atoms, at a fixed lattice. The learned potential PET-MAD proposed the forms. Each defect is in its lowest held charge, and a group such as OH is whole unless a note says otherwise. A layer's band edges are calculated apart, in the same functional on a k-mesh, and lined up by the potential at its inner atoms. They are the bulk material's, and lack a thin layer's confinement, though a monolayer's are those of the lone sheet. A crystal's have r²SCAN's shift from spin–orbit coupling, which nothing else has, and a glass's lie in the tails of its bands. Against 10 measured activation energies of H₂'s reaction with dangling bonds and of the H's loss, with zero-point terms, HSE06 was 0.35 eV off on average (16% of their size). That missed our marks, but beat predicting no change between like cases. The others' mean misses were: HISS 0.36 eV (17%), r²SCAN 0.39 eV (18%). At the Si and Ge of a channel, its barriers counted from H₂ in the gas were on average 0.33 eV too low (21%), and its energies to free an H atom 0.48 eV too high (18%). Some of the measured barriers count from H₂ dissolved in the oxide, which could move that first error by 0.1 eV (6%) either way. Those are all in Si, SiGe, SiC or SiO₂, and no other material's, passivant's or step's energy was checked. r²SCAN's anharmonic X–H stretches were on average 2.6% from 12 measured ones, some of them on free surfaces. That failed our check, as it did no better between like cases than predicting no change. Against 10 measured levels of dangling bonds at Si and SiC under SiO₂, HSE06 was 0.58 eV off on average (28% of the gap). That failed our check, as it did no better between like cases than predicting no change. On Si its +1/0 levels were on average 0.31 eV too low (28%), and its 0/−1 levels 0.13 eV too high (12%). On SiC those of a C adatom over a second-layer C, which may not be the measured centre, were 2.01 eV too high (62%). Against 46 measured levels of main-group defects in bulk crystals, placed in the middle of such stacks' channels, HSE06 gave a value for 43, and was 0.13 eV off on average (7% of the gap). That missed our marks, but beat predicting no change between like cases. Against 24 measured levels of transition metals placed likewise, HSE06 was 0.18 eV off on average (13% of the gap). That passed our check. Against 9 measured levels in insulators, which are less surely assigned, HSE06 gave a value for 7, and was 0.54 eV off on average (8% of the insulator's calculated gap), mostly too low. That missed our marks, but beat predicting no change between like cases. Against 36 measured valence offsets at insulators, HSE06 was 0.73 eV off on average (36% of their size), mostly too low. That missed our marks, but beat predicting no change between like cases. HSE06's isotropic hyperfine couplings were a median of 22% from 9 measured ones. That missed our marks, but beat predicting no change between like cases. For amorphous Al₂O₃ on amorphous InGaZnO₄, the HSE06 barrier for holes from amorphous InGaZnO₄ into amorphous Al₂O₃, as a mean over its interfaces, is 1.21 eV (127%) under one laboratory's measurement, and has the opposite sign, so which side's band edge is the higher is probably wrong here."}], "members": [{"member": "25%: a vacancy of Ga, with amorphous InGa₃Zn₂O₈", "note": "In HSE06 these two charges are never the lowest together. Bare: In HSE06's charge −2 and −3 a neighbouring Zn has moved into the vacant site and left its own, which makes another defect. So a level between such a charge and another joins two different defects. Bare: In HSE06 these atoms have left their sites in the clean stack, by up to 2.0 Å: in charge 0 and −1, Zn47 and O138. The energies and levels of such a charge include that rearrangement. With the passivant: In HSE06 these atoms have left their sites in the clean stack, by up to 1.8 Å: in charge +3, O138 and O266; in charge +2, Ga12, Zn60, O138 and O266; in charge +1, Ga12, O138 and O266. The energies and levels of such a charge include that rearrangement. With the passivant: In charge +2 the atoms ended in different forms in HSE06 and r²SCAN, so part of their difference is one of structure. With the passivant: In HSE06's charge +2 and +1 the stack has rebonded well beyond the defect, and an atom over 5 Å away has moved by over 1 Å. Its energy and levels include that rearrangement. With the passivant: In HSE06 the far atoms' potential fits the model of charge +3 poorly, so its correction is less sure.", "r²SCAN": -0.5}, {"member": "50%: a vacancy of Ga, with amorphous InGaZnO₄", "note": "In HSE06 these two charges are never the lowest together. In HSE06's charge 0 the passivant has left the defect's own atoms, and bonds to O215, O224 and O246. Bare: In HSE06 these atoms have left their sites in the clean stack, by up to 2.6 Å: in charge +3 and +1, O268; in charge +2, O138, O266 and O268; in charge 0, O266. The energies and levels of such a charge include that rearrangement. Bare: In charge +2 and −3 the atoms ended in different forms in HSE06 and r²SCAN, so part of their difference is one of structure. Bare: In HSE06's charge +3 the stack has rebonded well beyond the defect, and an atom over 5 Å away has moved by over 1 Å. Its energy and levels include that rearrangement. Bare: In HSE06 the far atoms' potential fits the model of charge −3 poorly, so its correction is less sure. With the passivant: In HSE06's charge 0 a neighbouring Zn has moved into the vacant site and left its own, which makes another defect. So a level between such a charge and another joins two different defects. With the passivant: In HSE06 these atoms have left their sites in the clean stack, by up to 2.4 Å: in charge +4 and +3, Zn41 and O266; in charge +2 and +1, O138 and O266. The energies and levels of such a charge include that rearrangement. With the passivant: In charge +1 the atoms ended in different forms in HSE06 and r²SCAN, so part of their difference is one of structure. With the passivant: In HSE06's charge +3 the stack has rebonded well beyond the defect, and an atom over 5 Å away has moved by over 1 Å. Its energy and levels include that rearrangement. ", "HSE06": 0.76, "r²SCAN": -0.07}]}]}